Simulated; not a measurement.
{"material": "amorphous In₀.₇Ca₀.₃O₁.₃₅ on 4H-SiC", "family": "amorphous insulators on GaN and silicon carbide", "design": {"channel": "4H-SiC", "host": "In", "guest": "Ca", "share": 0.3, "nitrogen": 0}, "what": "one periodic stack of amorphous In₀.₇Ca₀.₃O₁.₃₅ and 4H-SiC(0001), with two interfaces", "formula": "Ca14In32C120H24O74Si120", "method": "Quenched from the melt with the learned potential PET-MAD, and partly relaxed in r²SCAN with the channel's inner planes held. The barriers use this stack's line-up, HSE06 edges for the channel, and dielectric-dependent PBE0 edges for the vibrating glass. The channel is two mirrored halves, whose backs are capped with hydrogen and face each other across a gap.", "check_against_measurements": {"summary": "Barriers for holes were compared with 18 photoemission values from three groups, mostly of simple oxides on GaN. A change of insulator within one group's values was 0.63 eV off, against 1.03 eV for predicting no change, but among the metal oxides alone it was hardly better than predicting no change. Barriers for electrons failed the same check (1.6 eV off, no better than no change), and oxynitrides, the interface's own dipole and the other properties are unchecked.", "properties": {"barrier for holes": {"bar": "missed, with an error in a change of 0.63 eV, where 0.5 was allowed and predicting no change gives 1.03", "least_change_taken_as_resolved": "0.65 eV"}}, "failed": {"barrier for electrons": "an error in a change of 1.63 eV, against a bar of 0.50 and 1.60 for predicting no change"}}, "known_limit": "Against 12 measured cases on GaN and SiC, ten of this method's conduction edges were within about 0.8 eV, as often high as low. MgO's was about 3 eV too low, and that of an oxide of Al and Ti 1.5 eV too high. So a change in the barrier for electrons between insulators was no better than predicting none.", "caveats": ["By our own rule, a cell is partly crystallised if its cations' strongest Bragg peak is over half a perfect crystal's. Glassy ones have 0.15 to 0.4 of it, and some lie between.", "The hybrid's gaps of these glasses can miss those of real films by about 2 eV either way. Silica's is 9.9 eV against a measured 8.9 (Afanas'ev and Stesmans, 2000), and MgO's barriers on GaN are 2.3 eV for holes and 0.1 for electrons, against a measured 1.2 and 2.8 (Supardan and colleagues, 2019)."], "quench_ps": 13.8, "partly_crystallised": false, "strongest_bragg_peak_of_the_cations": 0.245, "barriers_ev": {"electrons": null, "holes": null}, "r2scan_gap_at_one_k_point_ev": 0.07, "largest_force_left_ev_angstrom": 0.057, "structure_from_learned_potential": {"lattice_angstrom": [[9.228, 5.328, 0.0], [-9.228, 5.328, 0.0], [0.0, 0.0, 47.616]], "sites_fractional": [["Si", 0.9999, 0.504, 0.576], ["Si", 0.1661, 0.836, 0.5762], ["Si", 0.0031, 0.0022, 0.5757], ["Si", 0.168, 0.3362, 0.5768], ["Si", 0.3304, 0.6671, 0.5761], ["Si", 0.3359, 0.1688, 0.5768], ["Si", 0.4983, 0.501, 0.5752], ["Si", 0.6667, 0.8305, 0.5758], ["Si", 0.5012, 0.0015, 0.5778], ["Si", 0.6702, 0.3347, 0.5768], ["Si", 0.831, 0.6647, 0.5743], ["Si", 0.8334, 0.1654, 0.5776], ["C", 0.1658, 0.6696, 0.5625], ["C", 0.3347, 0.0016, 0.5635], ["C", 0.1701, 0.1698, 0.563], ["C", 0.3316, 0.5011, 0.5622], ["C", 0.5002, 0.8347, 0.5633], ["C", 0.5013, 0.3334, 0.563], ["C", 0.6655, 0.6659, 0.5616], ["C", 0.8341, 0.9996, 0.5629], ["C", 0.667, 0.1658, 0.5634], ["C", 0.8334, 0.4992, 0.5618], ["C", 0.0, 0.8342, 0.5621], ["C", 0.9999, 0.3346, 0.5636], ["Si", 0.1663, 0.6672, 0.523], ["Si", 0.3338, 0.0004, 0.5234], ["Si", 0.1676, 0.1676, 0.5232], ["Si", 0.3326, 0.5, 0.5229], ["Si", 0.5001, 0.8339, 0.5234], ["Si", 0.5001, 0.333, 0.5232], ["Si", 0.6663, 0.6666, 0.5225], ["Si", 0.8333, 1.0, 0.5232], ["Si", 0.6666, 0.1663, 0.5236], ["Si", 0.8332, 0.4993, 0.5227], ["Si", 0.0001, 0.8335, 0.5228], ["Si", 0.9998, 0.3335, 0.5235], ["C", 0.1667, 0.5, 0.5095], ["C", 0.3333, 0.8333, 0.5095], ["C", 0.1667, 1.0, 0.5095], ["C", 0.3333, 0.3333, 0.5095], ["C", 0.5, 0.6667, 0.5095], ["C", 0.5, 0.1667, 0.5095], ["C", 0.6667, 0.5, 0.5095], ["C", 0.8333, 0.8333, 0.5095], ["C", 0.6667, 1.0, 0.5095], ["C", 0.8333, 0.3333, 0.5095], ["C", 0.0, 0.6667, 0.5095], ["C", 0.0, 0.1667, 0.5095], ["Si", 0.1667, 0.5, 0.4698], ["Si", 0.3333, 0.8333, 0.4698], ["Si", 0.1667, 1.0, 0.4698], ["Si", 0.3333, 0.3333, 0.4698], ["Si", 0.5, 0.6667, 0.4698], ["Si", 0.5, 0.1667, 0.4698], ["Si", 0.6667, 0.5, 0.4698], ["Si", 0.8333, 0.8333, 0.4698], ["Si", 0.6667, 1.0, 0.4698], ["Si", 0.8333, 0.3333, 0.4698], ["Si", 0.0, 0.6667, 0.4698], ["Si", 0.0, 0.1667, 0.4698], ["C", 0.1667, 0.6667, 0.4565], ["C", 0.3333, 0.0, 0.4565], ["C", 0.1667, 0.1667, 0.4565], ["C", 0.3333, 0.5, 0.4565], ["C", 0.5, 0.8333, 0.4565], ["C", 0.5, 0.3333, 0.4565], ["C", 0.6667, 0.6667, 0.4565], ["C", 0.8333, 0.0, 0.4565], ["C", 0.6667, 0.1667, 0.4565], ["C", 0.8333, 0.5, 0.4565], ["C", 0.0, 0.8333, 0.4565], ["C", 0.0, 0.3333, 0.4565], ["Si", 0.1667, 0.6667, 0.4169], ["Si", 0.3333, 0.0, 0.4169], ["Si", 0.1667, 0.1667, 0.4169], ["Si", 0.3333, 0.5, 0.4169], ["Si", 0.5, 0.8333, 0.4169], ["Si", 0.5, 0.3333, 0.4169], ["Si", 0.6667, 0.6667, 0.4169], ["Si", 0.8333, 0.0, 0.4169], ["Si", 0.6667, 0.1667, 0.4169], ["Si", 0.8333, 0.5, 0.4169], ["Si", 0.0, 0.8333, 0.4169], ["Si", 0.0, 0.3333, 0.4169], ["C", 1.0, 0.5, 0.4038], ["C", 0.1667, 0.8333, 0.4038], ["C", 0.0, 0.0, 0.4038], ["C", 0.1667, 0.3333, 0.4038], ["C", 0.3333, 0.6667, 0.4038], ["C", 0.3333, 0.1667, 0.4038], ["C", 0.5, 0.5, 0.4038], ["C", 0.6667, 0.8333, 0.4038], ["C", 0.5, 1.0, 0.4038], ["C", 0.6667, 0.3333, 0.4038], ["C", 0.8333, 0.6667, 0.4038], ["C", 0.8333, 0.1667, 0.4038], ["Si", 1.0, 0.5, 0.364], ["Si", 0.1667, 0.8333, 0.364], ["Si", 0.0, 0.0, 0.364], ["Si", 0.1667, 0.3333, 0.364], ["Si", 0.3333, 0.6667, 0.364], ["Si", 0.3333, 0.1667, 0.364], ["Si", 0.5, 0.5, 0.364], ["Si", 0.6667, 0.8333, 0.364], ["Si", 0.5, 1.0, 0.364], ["Si", 0.6667, 0.3333, 0.364], ["Si", 0.8333, 0.6667, 0.364], ["Si", 0.8333, 0.1667, 0.364], ["C", 0.1667, 0.6667, 0.3508], ["C", 0.3333, 0.0, 0.3508], ["C", 0.1667, 0.1667, 0.3508], ["C", 0.3333, 0.5, 0.3508], ["C", 0.5, 0.8333, 0.3508], ["C", 0.5, 0.3333, 0.3508], ["C", 0.6667, 0.6667, 0.3508], ["C", 0.8333, 0.0, 0.3508], ["C", 0.6667, 0.1667, 0.3508], ["C", 0.8333, 0.5, 0.3508], ["C", 0.0, 0.8333, 0.3508], ["C", 0.0, 0.3333, 0.3508], ["H", 0.1667, 0.6667, 0.3283], ["H", 0.3333, 0.0, 0.3283], ["H", 0.1667, 0.1667, 0.3283], ["H", 0.3333, 0.5, 0.3283], ["H", 0.5, 0.8333, 0.3283], ["H", 0.5, 0.3333, 0.3283], ["H", 0.6667, 0.6667, 0.3283], ["H", 0.8333, 0.0, 0.3283], ["H", 0.6667, 0.1667, 0.3283], ["H", 0.8333, 0.5, 0.3283], ["H", 0.0, 0.8333, 0.3283], ["H", 0.0, 0.3333, 0.3283], ["Si", 0.999, 0.5017, 0.9988], ["Si", 0.1688, 0.8339, 0.9995], ["Si", 0.0011, 0.9997, 0.9984], ["Si", 0.1657, 0.3359, 0.0005], ["Si", 0.3357, 0.6706, 0.0006], ["Si", 0.3333, 0.1669, 0.9986], ["Si", 0.5007, 0.5004, 0.0002], ["Si", 0.6633, 0.8308, 0.0001], ["Si", 0.5018, 0.0037, 0.0004], ["Si", 0.6682, 0.3355, 0.9995], ["Si", 0.8353, 0.6702, 0.9978], ["Si", 0.8318, 0.1662, 0.9993], ["C", 0.167, 0.6666, 0.013], ["C", 0.3339, 0.002, 0.013], ["C", 0.1672, 0.1684, 0.0125], ["C", 0.3343, 0.5021, 0.0133], ["C", 0.5005, 0.8362, 0.0139], ["C", 0.4996, 0.3332, 0.0128], ["C", 0.6671, 0.6664, 0.013], ["C", 0.8328, 0.9993, 0.0125], ["C", 0.668, 0.1691, 0.0133], ["C", 0.8339, 0.5029, 0.0126], ["C", 0.0018, 0.8342, 0.0127], ["C", 0.9985, 0.3339, 0.0128], ["Si", 0.1664, 0.6666, 0.0526], ["Si", 0.3332, 0.0005, 0.0525], ["Si", 0.1667, 0.1666, 0.0523], ["Si", 0.3336, 0.5004, 0.0528], ["Si", 0.5001, 0.8339, 0.053], ["Si", 0.4999, 0.3332, 0.0525], ["Si", 0.6672, 0.6665, 0.0525], ["Si", 0.8334, 0.9999, 0.0522], ["Si", 0.6671, 0.1672, 0.0527], ["Si", 0.8335, 0.5009, 0.0522], ["Si", 0.0001, 0.8333, 0.0522], ["Si", 0.9994, 0.3334, 0.0525], ["C", 0.1667, 0.5, 0.066], ["C", 0.3333, 0.8333, 0.066], ["C", 0.1667, 1.0, 0.066], ["C", 0.3333, 0.3333, 0.066], ["C", 0.5, 0.6667, 0.066], ["C", 0.5, 0.1667, 0.066], ["C", 0.6667, 0.5, 0.066], ["C", 0.8333, 0.8333, 0.066], ["C", 0.6667, 1.0, 0.066], ["C", 0.8333, 0.3333, 0.066], ["C", 0.0, 0.6667, 0.066], ["C", 0.0, 0.1667, 0.066], ["Si", 0.1667, 0.5, 0.1058], ["Si", 0.3333, 0.8333, 0.1058], ["Si", 0.1667, 1.0, 0.1058], ["Si", 0.3333, 0.3333, 0.1058], ["Si", 0.5, 0.6667, 0.1058], ["Si", 0.5, 0.1667, 0.1058], ["Si", 0.6667, 0.5, 0.1058], ["Si", 0.8333, 0.8333, 0.1058], ["Si", 0.6667, 1.0, 0.1058], ["Si", 0.8333, 0.3333, 0.1058], ["Si", 0.0, 0.6667, 0.1058], ["Si", 0.0, 0.1667, 0.1058], ["C", 0.1667, 0.6667, 0.119], ["C", 0.3333, 0.0, 0.119], ["C", 0.1667, 0.1667, 0.119], ["C", 0.3333, 0.5, 0.119], ["C", 0.5, 0.8333, 0.119], ["C", 0.5, 0.3333, 0.119], ["C", 0.6667, 0.6667, 0.119], ["C", 0.8333, 0.0, 0.119], ["C", 0.6667, 0.1667, 0.119], ["C", 0.8333, 0.5, 0.119], ["C", 0.0, 0.8333, 0.119], ["C", 0.0, 0.3333, 0.119], ["Si", 0.1667, 0.6667, 0.1586], ["Si", 0.3333, 0.0, 0.1586], ["Si", 0.1667, 0.1667, 0.1586], ["Si", 0.3333, 0.5, 0.1586], ["Si", 0.5, 0.8333, 0.1586], ["Si", 0.5, 0.3333, 0.1586], ["Si", 0.6667, 0.6667, 0.1586], ["Si", 0.8333, 0.0, 0.1586], ["Si", 0.6667, 0.1667, 0.1586], ["Si", 0.8333, 0.5, 0.1586], ["Si", 0.0, 0.8333, 0.1586], ["Si", 0.0, 0.3333, 0.1586], ["C", 1.0, 0.5, 0.1717], ["C", 0.1667, 0.8333, 0.1717], ["C", 0.0, 0.0, 0.1717], ["C", 0.1667, 0.3333, 0.1717], ["C", 0.3333, 0.6667, 0.1717], ["C", 0.3333, 0.1667, 0.1717], ["C", 0.5, 0.5, 0.1717], ["C", 0.6667, 0.8333, 0.1717], ["C", 0.5, 1.0, 0.1717], ["C", 0.6667, 0.3333, 0.1717], ["C", 0.8333, 0.6667, 0.1717], ["C", 0.8333, 0.1667, 0.1717], ["Si", 1.0, 0.5, 0.2115], ["Si", 0.1667, 0.8333, 0.2115], ["Si", 0.0, 0.0, 0.2115], ["Si", 0.1667, 0.3333, 0.2115], ["Si", 0.3333, 0.6667, 0.2115], ["Si", 0.3333, 0.1667, 0.2115], ["Si", 0.5, 0.5, 0.2115], ["Si", 0.6667, 0.8333, 0.2115], ["Si", 0.5, 1.0, 0.2115], ["Si", 0.6667, 0.3333, 0.2115], ["Si", 0.8333, 0.6667, 0.2115], ["Si", 0.8333, 0.1667, 0.2115], ["C", 0.1667, 0.6667, 0.2248], ["C", 0.3333, 0.0, 0.2248], ["C", 0.1667, 0.1667, 0.2248], ["C", 0.3333, 0.5, 0.2248], ["C", 0.5, 0.8333, 0.2248], ["C", 0.5, 0.3333, 0.2248], ["C", 0.6667, 0.6667, 0.2248], ["C", 0.8333, 0.0, 0.2248], ["C", 0.6667, 0.1667, 0.2248], ["C", 0.8333, 0.5, 0.2248], ["C", 0.0, 0.8333, 0.2248], ["C", 0.0, 0.3333, 0.2248], ["H", 0.1667, 0.6667, 0.2472], ["H", 0.3333, 0.0, 0.2472], ["H", 0.1667, 0.1667, 0.2472], ["H", 0.3333, 0.5, 0.2472], ["H", 0.5, 0.8333, 0.2472], ["H", 0.5, 0.3333, 0.2472], ["H", 0.6667, 0.6667, 0.2472], ["H", 0.8333, 0.0, 0.2472], ["H", 0.6667, 0.1667, 0.2472], ["H", 0.8333, 0.5, 0.2472], ["H", 0.0, 0.8333, 0.2472], ["H", 0.0, 0.3333, 0.2472], ["O", 0.873, 0.6218, 0.8981], ["In", 0.4881, 0.8074, 0.6341], ["In", 0.0125, 0.3982, 0.829], ["In", 0.7408, 0.7768, 0.7973], ["In", 0.1628, 0.019, 0.6387], ["O", 0.4992, 0.0015, 0.613], ["O", 0.3213, 0.1014, 0.7338], ["O", 0.6792, 0.232, 0.7861], ["In", 0.8578, 0.2242, 0.7609], ["O", 0.1044, 0.5676, 0.8012], ["O", 0.1688, 0.34, 0.6113], ["In", 0.657, 0.0518, 0.6955], ["O", 0.1698, 0.0375, 0.8053], ["O", 0.9101, 0.4279, 0.7423], ["In", 0.9879, 0.4699, 0.699], ["Ca", 0.3084, 0.9112, 0.7076], ["Ca", 0.3535, 0.7359, 0.815], ["O", 0.6551, 0.7198, 0.7552], ["O", 0.8256, 0.1624, 0.9648], ["In", 0.4759, 0.4993, 0.7567], ["O", 0.3499, 0.445, 0.7208], ["O", 0.6491, 0.819, 0.966], ["O", 0.3829, 0.6811, 0.8609], ["O", 0.3329, 0.1659, 0.964], ["O", 0.5975, 0.3944, 0.7363], ["Ca", 0.1612, 0.5171, 0.7572], ["O", 0.7949, 0.3493, 0.8407], ["O", 0.3458, 0.6813, 0.966], ["O", 0.4089, 0.9615, 0.7821], ["O", 0.4746, 0.8405, 0.7162], ["O", 0.926, 0.9566, 0.7777], ["In", 0.8359, 0.8999, 0.7375], ["O", 0.1981, 0.1998, 0.6659], ["In", 0.5754, 0.8815, 0.8772], ["O", 0.8921, 0.8108, 0.6541], ["O", 0.4788, 0.2288, 0.8411], ["O", 0.1569, 0.3098, 0.9096], ["O", 0.0921, 0.2612, 0.848], ["In", 0.6739, 0.1819, 0.9384], ["In", 0.975, 0.7996, 0.6914], ["In", 0.3463, 0.8524, 0.9392], ["O", 0.2438, 0.8907, 0.9045], ["In", 0.3371, 0.3941, 0.6403], ["Ca", 0.0282, 0.8405, 0.9339], ["Ca", 0.8188, 0.9778, 0.9389], ["O", 0.6184, 0.8812, 0.8019], ["O", 0.0019, 0.5165, 0.6104], ["O", 0.183, 0.646, 0.7169], ["O", 0.0004, 0.9958, 0.9646], ["In", 0.5283, 0.1965, 0.6383], ["O", 0.9596, 0.9788, 0.9026], ["O", 0.5459, 0.9873, 0.9122], ["In", 0.6373, 0.3746, 0.8141], ["In", 0.4918, 0.1827, 0.7615], ["O", 0.4942, 0.5042, 0.6088], ["O", 0.2063, 0.8213, 0.8383], ["O", 0.1737, 0.8877, 0.6703], ["Ca", 0.4321, 0.2848, 0.6992], ["O", 0.3865, 0.6291, 0.7745], ["O", 0.5039, 0.9855, 0.8471], ["O", 0.5089, 0.1146, 0.6808], ["O", 0.7757, 0.5836, 0.7941], ["In", 0.0768, 0.4275, 0.9355], ["In", 0.0744, 0.2294, 0.6989], ["Ca", 0.0299, 0.7604, 0.8075], ["In", 0.3461, 0.6131, 0.6972], ["O", 0.5118, 0.3712, 0.6574], ["O", 0.6414, 0.9187, 0.664], ["O", 0.1445, 0.4332, 0.6778], ["O", 0.3205, 0.6679, 0.6101], ["O", 0.5062, 0.0113, 0.9661], ["O", 0.8359, 0.676, 0.9638], ["In", 0.2014, 0.7243, 0.8771], ["In", 0.7999, 0.5402, 0.7501], ["O", 0.9859, 0.0046, 0.7073], ["O", 0.8725, 0.2315, 0.6878], ["O", 0.6381, 0.3013, 0.9061], ["O", 0.8387, 0.1607, 0.6116], ["O", 0.9086, 0.1976, 0.8036], ["In", 0.5223, 0.8493, 0.7595], ["In", 0.4935, 0.6611, 0.9383], ["O", 0.4955, 0.4963, 0.9654], ["O", 0.0134, 0.0107, 0.6097], ["O", 0.9196, 0.5797, 0.6736], ["O", 0.4434, 0.6123, 0.6597], ["Ca", 0.4597, 0.1141, 0.8833], ["O", 0.6796, 0.3364, 0.6108], ["In", 0.8394, 0.4208, 0.8839], ["O", 0.0616, 0.265, 0.7447], ["Ca", 0.1592, 0.1225, 0.7611], ["O", 0.8862, 0.2788, 0.9106], ["O", 0.0687, 0.5014, 0.8698], ["O", 0.7841, 0.029, 0.8582], ["Ca", 0.838, 0.9831, 0.6387], ["O", 0.1603, 0.8444, 0.6109], ["Ca", 0.8237, 0.7845, 0.8776], ["In", 0.6937, 0.0917, 0.8225], ["In", 0.9702, 0.1621, 0.8851], ["O", 0.4531, 0.3347, 0.7856], ["O", 0.1688, 0.3468, 0.9659], ["Ca", 0.6626, 0.6102, 0.6421], ["O", 0.8238, 0.6544, 0.608], ["O", 0.3395, 0.1684, 0.6124], ["O", 0.6637, 0.8202, 0.6102], ["O", 0.1789, 0.8343, 0.9654], ["Ca", 0.9935, 0.3471, 0.6372], ["In", 0.0018, 0.0683, 0.8211], ["In", 0.3489, 0.032, 0.821], ["O", 0.8834, 0.8391, 0.8316], ["Ca", 0.6846, 0.5029, 0.9336], ["O", 0.2609, 0.6233, 0.9151], ["In", 0.2905, 0.4875, 0.8836], ["In", 0.9913, 0.6797, 0.634], ["O", 0.6426, 0.7754, 0.9056], ["In", 0.3088, 0.3098, 0.9405], ["O", 0.6674, 0.3349, 0.9654], ["O", 0.4445, 0.4743, 0.9117], ["O", 0.9224, 0.7445, 0.7333], ["O", 0.7239, 0.0299, 0.7398], ["O", 0.9955, 0.5031, 0.9648]]}, "structure_after_r2scan": {"lattice_angstrom": [[9.228, 5.328, 0.0], [-9.228, 5.328, 0.0], [0.0, 0.0, 47.616]], "sites_fractional": [["Si", 0.999, 0.5021, 0.5756], ["Si", 0.1647, 0.8337, 0.5758], ["Si", 0.0009, 0.9995, 0.5755], ["Si", 0.1672, 0.3334, 0.5764], ["Si", 0.3286, 0.6646, 0.5758], ["Si", 0.3338, 0.166, 0.5765], ["Si", 0.4977, 0.4988, 0.5751], ["Si", 0.6648, 0.8279, 0.5754], ["Si", 0.4999, 0.9985, 0.5775], ["Si", 0.6689, 0.333, 0.5767], ["Si", 0.8307, 0.6633, 0.5745], ["Si", 0.8317, 0.1633, 0.5773], ["C", 0.1647, 0.6674, 0.5623], ["C", 0.3336, 0.9995, 0.5635], ["C", 0.168, 0.1668, 0.5629], ["C", 0.3309, 0.4991, 0.5623], ["C", 0.4985, 0.832, 0.5633], ["C", 0.4998, 0.3313, 0.5631], ["C", 0.6647, 0.6637, 0.5617], ["C", 0.8322, 0.9974, 0.563], ["C", 0.6655, 0.164, 0.5634], ["C", 0.8322, 0.4977, 0.5619], ["C", 0.9986, 0.8322, 0.5621], ["C", 0.9989, 0.3325, 0.5637], ["Si", 0.1663, 0.667, 0.5228], ["Si", 0.3338, 0.0002, 0.5233], ["Si", 0.1675, 0.1672, 0.523], ["Si", 0.3328, 0.4999, 0.5229], ["Si", 0.4999, 0.8336, 0.5232], ["Si", 0.5, 0.3327, 0.5232], ["Si", 0.6664, 0.6663, 0.5225], ["Si", 0.8332, 0.9997, 0.5231], ["Si", 0.6665, 0.1661, 0.5234], ["Si", 0.8331, 0.4993, 0.5227], ["Si", 0.9999, 0.8332, 0.5227], ["Si", 0.9998, 0.3333, 0.5234], ["C", 0.1667, 0.5, 0.5095], ["C", 0.3333, 0.8333, 0.5095], ["C", 0.1667, 1.0, 0.5095], ["C", 0.3333, 0.3333, 0.5095], ["C", 0.5, 0.6667, 0.5095], ["C", 0.5, 0.1667, 0.5095], ["C", 0.6667, 0.5, 0.5095], ["C", 0.8333, 0.8333, 0.5095], ["C", 0.6667, 1.0, 0.5095], ["C", 0.8333, 0.3333, 0.5095], ["C", 0.0, 0.6667, 0.5095], ["C", 0.0, 0.1667, 0.5095], ["Si", 0.1667, 0.5, 0.4698], ["Si", 0.3333, 0.8333, 0.4698], ["Si", 0.1667, 1.0, 0.4698], ["Si", 0.3333, 0.3333, 0.4698], ["Si", 0.5, 0.6667, 0.4698], ["Si", 0.5, 0.1667, 0.4698], ["Si", 0.6667, 0.5, 0.4698], ["Si", 0.8333, 0.8333, 0.4698], ["Si", 0.6667, 1.0, 0.4698], ["Si", 0.8333, 0.3333, 0.4698], ["Si", 0.0, 0.6667, 0.4698], ["Si", 0.0, 0.1667, 0.4698], ["C", 0.1667, 0.6667, 0.4565], ["C", 0.3333, 0.0, 0.4565], ["C", 0.1667, 0.1667, 0.4565], ["C", 0.3333, 0.5, 0.4565], ["C", 0.5, 0.8333, 0.4565], ["C", 0.5, 0.3333, 0.4565], ["C", 0.6667, 0.6667, 0.4565], ["C", 0.8333, 0.0, 0.4565], ["C", 0.6667, 0.1667, 0.4565], ["C", 0.8333, 0.5, 0.4565], ["C", 0.0, 0.8333, 0.4565], ["C", 0.0, 0.3333, 0.4565], ["Si", 0.1667, 0.6667, 0.4169], ["Si", 0.3333, 0.0, 0.4169], ["Si", 0.1667, 0.1667, 0.4169], ["Si", 0.3333, 0.5, 0.4169], ["Si", 0.5, 0.8333, 0.4169], ["Si", 0.5, 0.3333, 0.4169], ["Si", 0.6667, 0.6667, 0.4169], ["Si", 0.8333, 0.0, 0.4169], ["Si", 0.6667, 0.1667, 0.4169], ["Si", 0.8333, 0.5, 0.4169], ["Si", 0.0, 0.8333, 0.4169], ["Si", 0.0, 0.3333, 0.4169], ["C", 1.0, 0.5, 0.4038], ["C", 0.1667, 0.8333, 0.4038], ["C", 0.0, 0.0, 0.4038], ["C", 0.1667, 0.3333, 0.4038], ["C", 0.3333, 0.6667, 0.4038], ["C", 0.3333, 0.1667, 0.4038], ["C", 0.5, 0.5, 0.4038], ["C", 0.6667, 0.8333, 0.4038], ["C", 0.5, 1.0, 0.4038], ["C", 0.6667, 0.3333, 0.4038], ["C", 0.8333, 0.6667, 0.4038], ["C", 0.8333, 0.1667, 0.4038], ["Si", 1.0, 0.5, 0.364], ["Si", 0.1667, 0.8333, 0.364], ["Si", 0.0, 0.0, 0.364], ["Si", 0.1667, 0.3333, 0.364], ["Si", 0.3333, 0.6667, 0.364], ["Si", 0.3333, 0.1667, 0.364], ["Si", 0.5, 0.5, 0.364], ["Si", 0.6667, 0.8333, 0.364], ["Si", 0.5, 1.0, 0.364], ["Si", 0.6667, 0.3333, 0.364], ["Si", 0.8333, 0.6667, 0.364], ["Si", 0.8333, 0.1667, 0.364], ["C", 0.1667, 0.6667, 0.3508], ["C", 0.3333, 0.0, 0.3508], ["C", 0.1667, 0.1667, 0.3508], ["C", 0.3333, 0.5, 0.3508], ["C", 0.5, 0.8333, 0.3508], ["C", 0.5, 0.3333, 0.3508], ["C", 0.6667, 0.6667, 0.3508], ["C", 0.8333, 0.0, 0.3508], ["C", 0.6667, 0.1667, 0.3508], ["C", 0.8333, 0.5, 0.3508], ["C", 0.0, 0.8333, 0.3508], ["C", 0.0, 0.3333, 0.3508], ["H", 0.1667, 0.6667, 0.3283], ["H", 0.3333, 0.0, 0.3283], ["H", 0.1667, 0.1667, 0.3283], ["H", 0.3333, 0.5, 0.3283], ["H", 0.5, 0.8333, 0.3283], ["H", 0.5, 0.3333, 0.3283], ["H", 0.6667, 0.6667, 0.3283], ["H", 0.8333, 0.0, 0.3283], ["H", 0.6667, 0.1667, 0.3283], ["H", 0.8333, 0.5, 0.3283], ["H", 0.0, 0.8333, 0.3283], ["H", 0.0, 0.3333, 0.3283], ["Si", 0.9982, 0.5012, 0.9988], ["Si", 0.1688, 0.8333, 0.0001], ["Si", 0.0013, 0.0018, 0.9991], ["Si", 0.1659, 0.3353, 0.001], ["Si", 0.3363, 0.6689, 1.0], ["Si", 0.3328, 0.1663, 0.9988], ["Si", 0.5024, 0.4993, 0.0011], ["Si", 0.6659, 0.8337, 0.001], ["Si", 0.4995, 0.001, 0.0005], ["Si", 0.6671, 0.3334, 1.0], ["Si", 0.8351, 0.6702, 0.9978], ["Si", 0.8325, 0.1674, 0.9995], ["C", 0.1676, 0.6656, 0.0126], ["C", 0.3335, 0.0014, 0.013], ["C", 0.1677, 0.1686, 0.0126], ["C", 0.3352, 0.5015, 0.013], ["C", 0.4999, 0.8347, 0.0136], ["C", 0.4996, 0.3317, 0.013], ["C", 0.668, 0.6674, 0.013], ["C", 0.834, 0.0015, 0.0127], ["C", 0.667, 0.1671, 0.013], ["C", 0.8331, 0.5024, 0.0123], ["C", 0.0015, 0.8345, 0.0124], ["C", 0.9988, 0.3344, 0.0127], ["Si", 0.1667, 0.6662, 0.0525], ["Si", 0.3332, 0.0006, 0.0527], ["Si", 0.1669, 0.1666, 0.0526], ["Si", 0.3337, 0.5005, 0.0529], ["Si", 0.4996, 0.8335, 0.053], ["Si", 0.4997, 0.3327, 0.0527], ["Si", 0.6673, 0.6666, 0.0527], ["Si", 0.8336, 0.0004, 0.0526], ["Si", 0.6667, 0.1666, 0.0528], ["Si", 0.8334, 0.5008, 0.0523], ["Si", 0.9999, 0.8332, 0.0523], ["Si", 0.9994, 0.3333, 0.0527], ["C", 0.1667, 0.5, 0.066], ["C", 0.3333, 0.8333, 0.066], ["C", 0.1667, 1.0, 0.066], ["C", 0.3333, 0.3333, 0.066], ["C", 0.5, 0.6667, 0.066], ["C", 0.5, 0.1667, 0.066], ["C", 0.6667, 0.5, 0.066], ["C", 0.8333, 0.8333, 0.066], ["C", 0.6667, 1.0, 0.066], ["C", 0.8333, 0.3333, 0.066], ["C", 0.0, 0.6667, 0.066], ["C", 0.0, 0.1667, 0.066], ["Si", 0.1667, 0.5, 0.1058], ["Si", 0.3333, 0.8333, 0.1058], ["Si", 0.1667, 1.0, 0.1058], ["Si", 0.3333, 0.3333, 0.1058], ["Si", 0.5, 0.6667, 0.1058], ["Si", 0.5, 0.1667, 0.1058], ["Si", 0.6667, 0.5, 0.1058], ["Si", 0.8333, 0.8333, 0.1058], ["Si", 0.6667, 1.0, 0.1058], ["Si", 0.8333, 0.3333, 0.1058], ["Si", 0.0, 0.6667, 0.1058], ["Si", 0.0, 0.1667, 0.1058], ["C", 0.1667, 0.6667, 0.119], ["C", 0.3333, 0.0, 0.119], ["C", 0.1667, 0.1667, 0.119], ["C", 0.3333, 0.5, 0.119], ["C", 0.5, 0.8333, 0.119], ["C", 0.5, 0.3333, 0.119], ["C", 0.6667, 0.6667, 0.119], ["C", 0.8333, 0.0, 0.119], ["C", 0.6667, 0.1667, 0.119], ["C", 0.8333, 0.5, 0.119], ["C", 0.0, 0.8333, 0.119], ["C", 0.0, 0.3333, 0.119], ["Si", 0.1667, 0.6667, 0.1586], ["Si", 0.3333, 0.0, 0.1586], ["Si", 0.1667, 0.1667, 0.1586], ["Si", 0.3333, 0.5, 0.1586], ["Si", 0.5, 0.8333, 0.1586], ["Si", 0.5, 0.3333, 0.1586], ["Si", 0.6667, 0.6667, 0.1586], ["Si", 0.8333, 0.0, 0.1586], ["Si", 0.6667, 0.1667, 0.1586], ["Si", 0.8333, 0.5, 0.1586], ["Si", 0.0, 0.8333, 0.1586], ["Si", 0.0, 0.3333, 0.1586], ["C", 1.0, 0.5, 0.1717], ["C", 0.1667, 0.8333, 0.1717], ["C", 0.0, 0.0, 0.1717], ["C", 0.1667, 0.3333, 0.1717], ["C", 0.3333, 0.6667, 0.1717], ["C", 0.3333, 0.1667, 0.1717], ["C", 0.5, 0.5, 0.1717], ["C", 0.6667, 0.8333, 0.1717], ["C", 0.5, 1.0, 0.1717], ["C", 0.6667, 0.3333, 0.1717], ["C", 0.8333, 0.6667, 0.1717], ["C", 0.8333, 0.1667, 0.1717], ["Si", 1.0, 0.5, 0.2115], ["Si", 0.1667, 0.8333, 0.2115], ["Si", 0.0, 0.0, 0.2115], ["Si", 0.1667, 0.3333, 0.2115], ["Si", 0.3333, 0.6667, 0.2115], ["Si", 0.3333, 0.1667, 0.2115], ["Si", 0.5, 0.5, 0.2115], ["Si", 0.6667, 0.8333, 0.2115], ["Si", 0.5, 1.0, 0.2115], ["Si", 0.6667, 0.3333, 0.2115], ["Si", 0.8333, 0.6667, 0.2115], ["Si", 0.8333, 0.1667, 0.2115], ["C", 0.1667, 0.6667, 0.2248], ["C", 0.3333, 0.0, 0.2248], ["C", 0.1667, 0.1667, 0.2248], ["C", 0.3333, 0.5, 0.2248], ["C", 0.5, 0.8333, 0.2248], ["C", 0.5, 0.3333, 0.2248], ["C", 0.6667, 0.6667, 0.2248], ["C", 0.8333, 0.0, 0.2248], ["C", 0.6667, 0.1667, 0.2248], ["C", 0.8333, 0.5, 0.2248], ["C", 0.0, 0.8333, 0.2248], ["C", 0.0, 0.3333, 0.2248], ["H", 0.1667, 0.6667, 0.2472], ["H", 0.3333, 0.0, 0.2472], ["H", 0.1667, 0.1667, 0.2472], ["H", 0.3333, 0.5, 0.2472], ["H", 0.5, 0.8333, 0.2472], ["H", 0.5, 0.3333, 0.2472], ["H", 0.6667, 0.6667, 0.2472], ["H", 0.8333, 0.0, 0.2472], ["H", 0.6667, 0.1667, 0.2472], ["H", 0.8333, 0.5, 0.2472], ["H", 0.0, 0.8333, 0.2472], ["H", 0.0, 0.3333, 0.2472], ["O", 0.892, 0.6079, 0.8914], ["In", 0.4825, 0.792, 0.634], ["In", 0.9951, 0.367, 0.8274], ["In", 0.7168, 0.7462, 0.7978], ["In", 0.1554, 0.0071, 0.638], ["O", 0.4979, 0.9951, 0.6129], ["O", 0.3049, 0.0678, 0.7323], ["O", 0.6554, 0.203, 0.7851], ["In", 0.8378, 0.1974, 0.7601], ["O", 0.079, 0.5432, 0.801], ["O", 0.1673, 0.3333, 0.6111], ["In", 0.6428, 0.0298, 0.6958], ["O", 0.1481, 0.9967, 0.8024], ["O", 0.8863, 0.4012, 0.7416], ["In", 0.9685, 0.4478, 0.6986], ["Ca", 0.2978, 0.8855, 0.7053], ["Ca", 0.3342, 0.7062, 0.8187], ["O", 0.6267, 0.6882, 0.7557], ["O", 0.8301, 0.1703, 0.9644], ["In", 0.4463, 0.4662, 0.7572], ["O", 0.3291, 0.4137, 0.7199], ["O", 0.6611, 0.8317, 0.9667], ["O", 0.406, 0.6601, 0.8601], ["O", 0.3308, 0.1643, 0.9638], ["O", 0.5715, 0.3633, 0.7364], ["Ca", 0.1369, 0.4957, 0.7574], ["O", 0.7724, 0.3109, 0.8399], ["O", 0.3487, 0.6755, 0.9646], ["O", 0.3858, 0.9297, 0.7826], ["O", 0.4562, 0.8083, 0.7169], ["O", 0.8971, 0.9253, 0.777], ["In", 0.8056, 0.8662, 0.7369], ["O", 0.1891, 0.1826, 0.6663], ["In", 0.5629, 0.8634, 0.878], ["O", 0.8796, 0.8041, 0.6555], ["O", 0.4513, 0.1996, 0.8411], ["O", 0.1495, 0.3022, 0.9091], ["O", 0.0728, 0.2246, 0.8444], ["In", 0.6567, 0.1651, 0.9396], ["In", 0.9631, 0.782, 0.6917], ["In", 0.3309, 0.8353, 0.9387], ["O", 0.2275, 0.8883, 0.9053], ["In", 0.3348, 0.3763, 0.6392], ["Ca", 0.0346, 0.8583, 0.9368], ["Ca", 0.8245, 0.9864, 0.9383], ["O", 0.5959, 0.8517, 0.8022], ["O", 0.0006, 0.5121, 0.6102], ["O", 0.1634, 0.6228, 0.7166], ["O", 0.0006, 0.0043, 0.965], ["In", 0.5266, 0.1844, 0.6372], ["O", 0.9624, 0.9711, 0.902], ["O", 0.5275, 0.971, 0.9118], ["In", 0.6125, 0.3409, 0.814], ["In", 0.466, 0.1511, 0.7617], ["O", 0.4933, 0.4997, 0.609], ["O", 0.1811, 0.7915, 0.841], ["O", 0.157, 0.8621, 0.6688], ["Ca", 0.416, 0.2578, 0.6985], ["O", 0.3597, 0.5962, 0.7756], ["O", 0.4863, 0.9627, 0.8468], ["O", 0.4962, 0.091, 0.6801], ["O", 0.7507, 0.5523, 0.7946], ["In", 0.0464, 0.3938, 0.9374], ["In", 0.0643, 0.2119, 0.6996], ["Ca", 0.008, 0.7236, 0.8088], ["In", 0.3283, 0.5864, 0.6972], ["O", 0.5066, 0.3534, 0.6576], ["O", 0.6323, 0.8982, 0.6647], ["O", 0.1268, 0.4123, 0.6781], ["O", 0.3146, 0.6623, 0.6098], ["O", 0.4976, 0.0008, 0.9658], ["O", 0.8351, 0.6764, 0.9634], ["In", 0.1229, 0.696, 0.8817], ["In", 0.7726, 0.5088, 0.7506], ["O", 0.9864, 0.9882, 0.7123], ["O", 0.8584, 0.2072, 0.689], ["O", 0.6294, 0.2898, 0.9061], ["O", 0.8346, 0.157, 0.6114], ["O", 0.8862, 0.1683, 0.8021], ["In", 0.4953, 0.8176, 0.7607], ["In", 0.5144, 0.6655, 0.9414], ["O", 0.5037, 0.4931, 0.9659], ["O", 0.0072, 0.0044, 0.6097], ["O", 0.9077, 0.5638, 0.6729], ["O", 0.43, 0.5917, 0.6599], ["Ca", 0.4387, 0.0923, 0.884], ["O", 0.6772, 0.3346, 0.6108], ["In", 0.8231, 0.3837, 0.8824], ["O", 0.0457, 0.245, 0.745], ["Ca", 0.1263, 0.0751, 0.757], ["O", 0.8689, 0.2466, 0.9093], ["O", 0.0559, 0.4731, 0.8671], ["O", 0.7702, 0.005, 0.8585], ["Ca", 0.8294, 0.9759, 0.638], ["O", 0.1587, 0.8404, 0.6106], ["Ca", 0.8181, 0.7773, 0.8774], ["In", 0.677, 0.0638, 0.8229], ["In", 0.9701, 0.1487, 0.8831], ["O", 0.4305, 0.3045, 0.7857], ["O", 0.1673, 0.3442, 0.966], ["Ca", 0.6602, 0.5956, 0.6422], ["O", 0.8256, 0.6548, 0.6084], ["O", 0.335, 0.1641, 0.6124], ["O", 0.6593, 0.8146, 0.6099], ["O", 0.1766, 0.8318, 0.9659], ["Ca", 0.9942, 0.3423, 0.6358], ["In", 0.9852, 0.0372, 0.8182], ["In", 0.3246, 0.9985, 0.8218], ["O", 0.8657, 0.8114, 0.831], ["Ca", 0.6893, 0.4942, 0.9356], ["O", 0.2091, 0.6114, 0.9142], ["In", 0.2783, 0.4973, 0.887], ["In", 0.9916, 0.6733, 0.634], ["O", 0.6517, 0.7786, 0.9075], ["In", 0.3098, 0.3131, 0.9413], ["O", 0.6639, 0.3279, 0.9655], ["O", 0.437, 0.4819, 0.9132], ["O", 0.8852, 0.7098, 0.7318], ["O", 0.7015, 0.0021, 0.7396], ["O", 0.9903, 0.5009, 0.9645]]}, "definitions": "The barrier for holes is the channel's valence edge less the insulator's, and that for electrons is the insulator's conduction edge less the channel's. By our own rule, the glass's valence edge passes over one filled level for every 20 anions, which in oxides usually puts it 0.2 to 0.7 eV under the highest, and with nitrogen can put it further. Its conduction edge passes over up to as many empty levels that are spread over fewer than ten atoms.", "notes_on_the_results": {"why_null": "Most of this design's stacks have no gap, so charge can cross their interfaces and pin the line-up. The mean barriers are left null, as are those of each stack with no gap."}, "run_times": ["r²SCAN and HSE06 on the channel's crystal (8 atoms): 8 s on 16 vCPUs (Intel Xeon).", "melt, quench and vibrations of the glass with PET-MAD, 6 runs (115 atoms): 1,705 to 2,673 s each on 4 vCPUs (AMD EPYC).", "r²SCAN relaxation of the glass in the DFT code, 6 runs (115 atoms): 156 to 568 s each on 16 vCPUs (Intel Xeon).", "levels of the glass in the DFT code, once with HSE06 and twice with dielectric-dependent PBE0, 6 runs (115 atoms): 497 to 1,709 s each on 16 vCPUs (Intel Xeon).", "melt and quench of the insulator on the channel with PET-MAD, 10 runs (288 atoms): 1,103 to 1,946 s each on 16 vCPUs (AMD EPYC).", "r²SCAN relaxation of the stack in the DFT code, 10 runs (384 atoms): 198 to 537 s each on 16 vCPUs (AMD EPYC, Intel Xeon)."]}